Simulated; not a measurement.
{"formula": "Ca2IrPt3Ga4", "space_group": "P-4m2", "property": "orbital make-up of the electronic states", "method": {"name": "r²SCAN, with Löwdin's projections of the states", "program": "our DFT code", "known_error": "In our tests on 61 crystals, our DFT code and VASP agreed within 0.05 eV on a centre and 1 point on a share nine times in ten, but another choice of orbitals often changes a share by 10 to 60% of itself, and typically moves a centre by 0.1 eV, or by 0.3 for an early metal's d and 0.7 for a metal's p."}, "notes": ["Our DFT code projects the states on free atoms' orbitals, made orthogonal by Löwdin's method, and our own script averages over energy, so counts and shares are approximate.", "A shell's centre is the mean energy of the middle 80% of its filled states, over all its element's atoms, and its marks are the means around their 10% and 90% points. Its count includes its share of the bonds, so a formally empty shell has one too.", "Energies are from the Fermi level, and states are counted down to −12 eV, or −17 for Ga 4s and Ga 4p. A shell may have gaps between its marks, so its centre is a mean and needn't be a level. Weight in a distant band can pull a mark far out, and the centre too.", "Densities of states are of both spins, and are converged to about 5%, except beside narrow peaks and in dips. Those at the Fermi level are averaged over about 0.1 eV, so beside a steep edge they take in its tail.", "The rest of the states lies in shells that aren't named, such as most elements' outer s, or in no orbital, as between the atoms. Most metals' empty p shells aren't projected on, so their neighbours' counts and shares take in part of that weight.", "The empty d shell of Ca is projected on for the shares, and not for the counts.", "The d shell of Ca is wide enough to take in part of the neighbours' states, so its weight at the Fermi level can be too high.", "These states are calculated without spin–orbit coupling, which would split Ir 5d and Pt 5d."], "values": {"filled_shells": {"Ir 5d": {"electrons_per_atom": 8.2, "centre_eV": -2.59, "lower_mark_eV": -5.0, "upper_mark_eV": -1.2}, "Pt 5d": {"electrons_per_atom": 9.1, "centre_eV": -3.72, "lower_mark_eV": -5.3, "upper_mark_eV": -2.2}, "Ga 4s": {"electrons_per_atom": 1.3, "centre_eV": -6.93, "lower_mark_eV": -9.4, "upper_mark_eV": -1.6}, "Ga 4p": {"electrons_per_atom": 2.3, "centre_eV": -3.58, "lower_mark_eV": -6.9, "upper_mark_eV": -0.6}}, "states_at_the_fermi_level_per_eV_per_atom": 0.35, "mean_states_per_eV_per_atom_in_ranges_from_the_fermi_level": {"−1.5 to 0 eV": 0.37, "−0.3 to 0 eV": 0.37, "0 to 0.3 eV": 0.36, "0 to 1.5 eV": 0.41}, "shares_at_the_fermi_level_percent": {"Ga 4p": 42, "Pt 5d": 16, "Ca 3d": 16, "Ir 5d": 8, "Ga 4s": 8, "the rest": 10}, "states_at_the_fermi_level_per_eV_per_atom_of_its_element": {"Ca 3d": 0.28, "Ir 5d": 0.28, "Pt 5d": 0.19, "Ga 4s": 0.067, "Ga 4p": 0.36}}, "structure": {"cell": {"a": 4.212, "c": 10.437}, "sites": [["Ca", "2g", 0, 0.5, 0.2415], ["Ir", "1a", 0, 0, 0], ["Pt", "1b", 0.5, 0.5, 0], ["Pt", "2g", 0, 0.5, 0.6345], ["Ga", "1c", 0.5, 0.5, 0.5], ["Ga", "1d", 0, 0, 0.5], ["Ga", "2g", 0, 0.5, 0.8722]], "relaxed_in": "r²SCAN", "starting_structure": "a calculated one from the Alexandria database"}, "ground_state": {"method": "r²SCAN", "program": "our DFT code", "energy_above_hull_meV_per_atom": 0, "magnetic_order": "none"}, "notes_on_the_results": {"notes": ["Within 1.5 eV of the Fermi level the density of states, per eV and atom and averaged over about 0.1 eV, is highest (0.54) at the lower end of that range. Within 1.5 eV of the Fermi level it is lowest (0.32) at −0.85 eV."]}, "run_times": {"this_property": ["Our DFT code, r²SCAN single point with density of states, 2 runs (10 atoms, 324 k-points, 1,792-point k-mesh for the density of states): 27 to 34 s each on 16 vCPUs (AMD EPYC).", "Of these, the runs added for the analysis of the shells (methods run: r²SCAN) used 7.2 vCPU-minutes.", "Of these, the runs added for the analysis of the Fermi level (methods run: r²SCAN) used 9.1 vCPU-minutes.", "A calculation may also rest on runs that weren't added for it."]}}